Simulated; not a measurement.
{"formula": "TlI", "space_group": "Pm-3m", "property": "infrared spectrum", "method": {"name": "r²SCAN+rVV10, from the harmonic vibrations at Γ and the Born charges, with the response to a field in r²SCAN", "program": "dft", "known_error": "In our tests of r²SCAN on 200 measured infrared and Raman lines of 41 crystals, half of the frequencies were within 1.6% and nine in ten within 7%, soft ones worst, but no intensity was compared with a measurement."}, "notes": ["By symmetry, the optical modes are T1u, seen in infrared spectra alone.", "The lines are at their harmonic, transverse frequencies. Stability away from Γ wasn't calculated. Intensities are areas, averaged over directions and for a mole of the formula as it's written. A relative one has the largest as 100. Only the main shares of the kinetic energy are given.", "The values leave out spin–orbit coupling.", "The remaining notes are on the crystal's structure and ground state.", "A real form can lie above another if it is made at high pressure or temperature. DFT can also misrank two forms, as r²SCAN puts rutile above anatase, and hcp Co above bcc.", "Without spin–orbit coupling, the gap in r²SCAN+rVV10 of a halide of Tl or Pb is typically about 10% too narrow.", "With spin–orbit coupling a gap in r²SCAN+rVV10 is usually too narrow, so it needn't be nearer the real one than the gap without."], "structure": {"cell": {"a": 4.186}, "sites": [["Tl", "1a", 0, 0, 0], ["I", "1b", 0.5, 0.5, 0.5]], "relaxed_in": "r²SCAN+rVV10", "starting_structure": "a calculated one from the Materials Project"}, "values": {"infrared_active_lines": 1, "strongest_line_cm-1": 35, "its_intensity_km_per_mol": 184, "total_intensity_km_per_mol": 184, "highest_polar_longitudinal_frequency_cm-1": 88, "lines": [{"frequency_cm-1": 35, "symmetry": "T1u", "relative_intensity": 100, "raman_active": false, "kinetic_energy": "I 62%, Tl 38%"}]}, "ground_state": {"method": "r²SCAN+rVV10", "program": "dft", "energy_above_hull_meV_per_atom": 9, "magnetic_order": "none"}, "notes_on_the_results": {"notes": ["The Born charges, as means over directions and each element's atoms, are 2.22 for Tl and −2.22 for I. A flat surface's strongest phonon polariton, at which the permittivity is −1, lies at 83 cm⁻¹.", "The remaining notes are on the crystal's structure and ground state.", "The crystal lies 9 meV per atom above another structure of this formula, a measured one (COD 9008981) in space group Cmcm."]}, "run_times": {"this_property": ["r²SCAN+rVV10 finite-difference Γ-point phonons with their ground state (2 atoms, 256 k-points): 10 s on 4 vCPUs (Intel Xeon).", "r²SCAN DFPT permittivity and Born charges with their ground state (2 atoms, 256 k-points, further k-points of its own for the field's response): 11 s on 4 vCPUs (Intel Xeon Platinum 8488C).", "Together these used 84 vCPU-seconds."]}}